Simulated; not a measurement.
{"formula": "Ba4Ru3O10", "space_group": "I4/mmm", "property": "Bader charges", "method": {"name": "r²SCAN, with Bader's analysis of the density", "program": "our DFT code", "known_error": "In our tests on over 100 crystals, our DFT code's and VASP's mean charges of an element differed by 0.01 e in the median, and by about 0.3 e at most, in perchlorates, where our DFT code's match a calculation with all the electrons."}, "notes": ["Sites are numbered by element in the order of the structure's list, and are given only where an element's atoms differ by 0.05 e or more.", "A Bader charge is not an oxidation state: in a salt it's usually smaller, and in an alloy it also counts how the atoms share the space.", "Our own script averages the atoms' charges, and gives any maximum of the density on a bond between two like atoms of a non-metal or metalloid to those atoms.", "Electrons between the atoms, as in an electride, count as an atom's unless the density has a maximum there.", "The remaining notes are on the crystal's structure and ground state.", "Without a U, r²SCAN can turn an insulating oxide or halide with moments into a metal.", "r²SCAN can give a metal moments that are too large, or that the real one lacks, and can choose the wrong order."], "caution": "The crystal's structure or ground state is in some doubt; see the notes after the results.", "structure": {"cell": {"a": 4.015, "c": 29.402}, "sites": [["Ba", "4e", 0, 0, 0.2981], ["Ba", "4e", 0, 0, 0.4319], ["Ru", "2a", 0, 0, 0], ["Ru", "4e", 0, 0, 0.1378], ["O", "4c", 0, 0.5, 0], ["O", "4e", 0, 0, 0.0676], ["O", "4e", 0, 0, 0.2059], ["O", "8g", 0, 0.5, 0.1375]], "relaxed_in": "r²SCAN", "starting_structure": "a calculated one from the Alexandria database"}, "values": {"mean_charges_e": {"Ba": 1.57, "Ru": 1.81, "O": -1.17}, "charges_of_unlike_sites_e": {"Ru1": 1.85, "Ru2": 1.78, "O1": -1.14, "O2": -1.15, "O3": -1.25, "O4": -1.15}, "mean_basin_volumes_Å3": {"Ba": 21.6, "Ru": 10.5, "O": 11.9}}, "ground_state": {"method": "r²SCAN", "program": "our DFT code", "energy_above_hull_meV_per_atom": 22, "magnetic_order": "ferromagnetic", "kind_of_order_is_decided_in_this_method": false}, "notes_on_the_results": {"notes": ["The remaining notes are on the crystal's structure and ground state.", "The crystal lies 22 meV per atom above another structure of this formula, one from the Materials Project in space group Cmce.", "The magnetic order is undecided, since the lowest states are too close to rank with confidence.", "The ground state leaves out spin–orbit coupling, which is strong on Ru, and can change or remove the moments, and with them the order and any gap."]}, "run_times": {"this_property": ["Our DFT code, r²SCAN single point with Bader charges (17 atoms, 576 k-points, spin-polarised): 34 s on 16 vCPUs (AMD EPYC)."]}}